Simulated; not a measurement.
{"formula": "Ca2AlTaO6", "space_group": "I4/m", "property": "spin–orbit splittings at the band edges", "method": {"name": "r²SCAN with spin–orbit coupling", "program": "dft", "known_error": "In our tests on 11 semiconductors with no atom heavier than tellurium, r²SCAN's split-off energies were typically 5% under the measured ones (in Carrier and Wei, arXiv:cond-mat/0403409), while its gaps are usually too narrow, and its spin splittings have had only one test against measurement (Sakano et al., arXiv:1205.3005)."}, "notes": ["The bands, and so the gap, were made self-consistent with spin–orbit coupling, with no atom moved.", "The crystal has an inversion, which with time reversal keeps every level twofold, so no band's spins are split.", "Coordinates of k are in the reciprocal axes of the conventional cell.", "The remaining notes are on the crystal's structure and ground state.", "In a wide-gap oxide of Ti, V, Nb, Ta, Mo or W, the gap in r²SCAN is typically 0 to 15% below the measured edge of absorption, by our tests.", "With spin–orbit coupling a gap in r²SCAN is usually too narrow, so it needn't be nearer the real one than the gap without."], "values": {"r²SCAN_gap_without_the_coupling_eV": 4.53, "r²SCAN_gap_with_the_coupling_eV": 4.43, "valence_top_at": "near k = (0.29, 0.27, 0)", "conduction_bottom_at": "Γ", "valence_spin_splitting_meV": 0, "valence_spin_splitting_coefficient_α_eV_Å": 0, "conduction_split_off_energy_eV": 0.35, "conduction_spin_splitting_meV": 0, "conduction_spin_splitting_coefficient_α_eV_Å": 0}, "structure": {"cell": {"a": 5.36, "c": 7.723}, "sites": [["Ca", "4d", 0, 0.5, 0.25], ["Al", "2a", 0, 0, 0], ["Ta", "2b", 0, 0, 0.5], ["O", "4e", 0, 0, 0.2448], ["O", "8h", 0.1916, 0.2986, 0]], "relaxed_in": "r²SCAN", "starting_structure": "a calculated one, made by putting other elements into a structure from the Materials Project or the Crystallography Open Database and relaxing it with the learned potential PET-OMat"}, "ground_state": {"method": "r²SCAN", "program": "dft", "energy_above_hull_meV_per_atom": 15, "magnetic_order": "none"}, "notes_on_the_results": {"notes": ["Without the coupling, the conduction edge at Γ has three levels within 270 meV. With it, the second pair of levels there lies 122 meV higher than the first, and the third 491 meV higher. That fits one threefold level which the crystal field has split, with a split-off energy of 351 meV, though the levels' orbitals weren't examined.", "Without the coupling, the valence edge isn't a threefold level that lies clear of the other bands, so it gets no split-off energy.", "The remaining notes are on the crystal's structure and ground state.", "The crystal lies 15 meV per atom above another structure of this formula, one from OQMD in space group P2_1/c."]}, "run_times": {"this_property": ["r²SCAN+SOC single point with band energies (10 atoms, 75 k-points, with a search for the band edges over many further k-points): 11 s on 16 vCPUs (AMD EPYC)."]}}